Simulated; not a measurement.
{"formula": "ZrTa2C3", "space_group": "Immm", "property": "surface energy and work function", "of": {"face": "(0 1 1)", "terminations": ["Zr, with C at 0.71 Å beneath it as cut", "C, with Ta at 0.66 Å, C at 1.34 Å and Ta at 2.02 Å beneath it as cut"]}, "method": {"name": "r²SCAN on a slab", "program": "dft", "known_error": "In our r²SCAN tests, work functions were 0.2 eV too low on average and up to 0.7 (37 faces of 16 crystals), and five elements' mean surface energies within 21% of measurement; compounds' are untested."}, "notes": ["The surface stress is rough: in our test on one face of a metal, it went from 0.8 to 1.9 N/m with the mesh and the thickness.", "The cut breaks 29.3 Zr–Ta (3.20 to 3.22 Å), 17.6 Zr–C (2.27 to 2.31 Å), 11.7 Ta–C (2.27 Å) and 11.7 Ta–Ta (3.22 Å) bonds per nm², for the two new faces together.", "The slab's two sides differ, so its energy and stress are their means, and any pair of numbers is in the order of the terminations.", "The slab is bare and stoichiometric. A learned potential (PET-OMat) chose its cut and starting positions, from which r²SCAN relaxed it, with its middle held. A reconstruction may have been missed, and no other thickness was tried.", "The values leave out spin–orbit coupling."], "values": {"mean_surface_energy_J_per_m2": 3.01, "work_function_eV": [2.97, 5.3], "mean_tensile_surface_stress_averaged_over_directions_N_per_m": 1.9, "outer_atoms_move_out_from_slab_middle_A": [{"Zr": -0.07}, {"C": -0.19}]}, "structure": {"cell": {"a": 3.204, "b": 4.54, "c": 9.624}, "sites": [["Zr", "2a", 0, 0, 0], ["Ta", "4i", 0, 0, 0.3347], ["C", "2d", 0.5, 0, 0.5], ["C", "4j", 0.5, 0, 0.1728]], "relaxed_in": "r²SCAN", "starting_structure": "a calculated one from the Alexandria database", "slab": {"atoms": 24, "thickness_A": 16.4, "surface_cell": {"a": 3.2, "b": 5.56, "gamma": 73.2}}}, "ground_state": {"method": "r²SCAN", "program": "dft", "energy_above_hull_meV_per_atom": 11, "magnetic_order": "none"}, "notes_on_the_results": {"notes": ["Another cut of this face gives 2.82 J/m²."]}, "run_times": {"this_property": ["The learned potential PET-OMat, first guess at the structure, which DFT may not use (6 atoms): 7 s on 4 vCPUs (Intel Xeon).", "The learned potential PET-OMat, screening and relaxations of candidate slabs, 3 runs (at most 112 atoms): from 25 s (1 face) to 2.1 min (14 faces) on 16 vCPUs (AMD EPYC), summing to 3.4 min.", "r²SCAN relaxation in a fixed cell (30 atoms, 48 k-points, cell with vacuum, 5 steps): 19 s on 16 vCPUs (AMD EPYC).", "r²SCAN single point, 2 runs: 80 s (30 atoms, 102 k-points, cell with vacuum) and 2.3 min (6 atoms, 2,958 k-points) on 4 vCPUs.", "r²SCAN relaxation in a fixed cell, 3 runs (cell with vacuum): from 67 s (36 atoms, 48 k-points, 6 steps) to 88 s (48 atoms, 42 k-points, 5 steps) on 16 vCPUs (Intel Xeon), summing to 4.0 min.", "r²SCAN single point, 5 runs: from 32 s (36 atoms, 108 k-points, cell with vacuum) to 1.7 min (48 atoms, 90 k-points, cell with vacuum) on 16 vCPUs, summing to 4.8 min.", "r²SCAN single point (6 atoms, 2,720 k-points): 73 s on 4 vCPUs (Intel Xeon).", "Together these used 3.6 vCPU-hours.", "These runs were for 4 cuts of its faces together."]}}